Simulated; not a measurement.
{"formula": "BiOCl", "space_group": "P4/nmm", "property": "band gap under pressure", "method": {"name": "r²SCAN+rVV10, from cells of slightly less and more volume with the shape and atoms relaxed, at 0 K", "program": "dft", "known_error": "In our tests of r²SCAN on nine mostly stiff crystals without moments, the gap's dE/d ln V was on average 1.0 eV from the measured one and its dE/dP 7 meV per GPa, though a soft crystal's error per GPa can be many times that."}, "notes": ["Its molecules, chains or layers are only weakly bound to one another, so the modulus, and any slope per GPa, is rough.", "The slopes leave out spin–orbit coupling, which can change them.", "The remaining notes are on the crystal's structure and ground state.", "Without spin–orbit coupling, a wide gap in r²SCAN+rVV10 of an oxide of Bi is typically within about 10% of the measured edge of absorption.", "With spin–orbit coupling a gap in r²SCAN+rVV10 is usually too narrow, so it needn't be nearer the real one than the gap without."], "caution": "Some of these results are doubtful; see the notes after them.", "structure": {"origin_choice": 2, "cell": {"a": 3.887, "c": 7.377}, "sites": [["Bi", "2c", 0.25, 0.25, 0.17], ["O", "2a", 0.75, 0.25, 0], ["Cl", "2c", 0.25, 0.25, 0.6492]], "relaxed_in": "r²SCAN+rVV10", "starting_structure": "a measured one from the Crystallography Open Database"}, "values": {"gap_slope_with_pressure_meV_per_GPa": 27.8, "gap_slope_with_log_volume_eV": -1.43, "least_direct_gap_slope_with_log_volume_eV": null, "hydrostatic_bulk_modulus_GPa": 51.4}, "measured": ["Measured on BiClO (P4/nmm): bulk modulus 54 GPa (nanostructure, high-pressure X-ray diffraction)."], "ground_state": {"method": "r²SCAN+rVV10", "program": "dft", "energy_above_hull_meV_per_atom": 0, "band_gap_eV": 2.98, "band_gap_with_spin_orbit_eV": 2.65, "magnetic_order": "none"}, "notes_on_the_results": {"notes": ["With 2% less and more volume (steps of 0.02 in ln V), and the shape and atoms relaxed, the pressure changes by +1.16 and −0.90 GPa, which is a bulk modulus of 51.4 GPa. Each 1% of volume changes a by 0.10% and c by 0.80%.", "The r²SCAN+rVV10 gap changes by +32 meV when squeezed and by −25 meV when stretched, so dE/d ln V is −1.43 eV and dE/dP is 27.8 meV per GPa.", "The least direct gap changes by −26 meV when squeezed and by −26 meV when stretched. Those make no single slope. The squeezed side alone gives a dE/d ln V of 1.30 eV and the stretched side −1.29, and neither counts as a result."]}, "run_times": {"this_property": ["r²SCAN+rVV10 relaxation in a fixed cell, 7 runs (6 atoms, 384 k-points): from 12 s (2 steps) to 28 s (4 steps) on 4 vCPUs (AMD EPYC), summing to 2.0 min.", "r²SCAN+rVV10 single point with band energies, 3 runs (6 atoms, bands at 46 k-points): from 8 s (100 k-points) to 9 s (72 k-points) on 4 vCPUs (AMD EPYC), summing to 25 s.", "Together these used 9.7 vCPU-minutes."]}}